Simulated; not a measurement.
{"formula": "La2Mg3Ga2", "space_group": "C2/m", "property": "relaxed structure and formation energy", "method": {"name": "r²SCAN", "program": "dft", "known_error": "On alloys and other crystals with few anions or none in our tests, it missed measured formation enthalpies by 0.05 eV per atom and volumes by 1.5% on average. Its competing phases and elements may have used any of our builds. Put on one zero, their energies agreed within 0.13 meV per atom in nine of ten, but about one magnetic run in fifty ended in another state."}, "notes": ["A learned potential took the relaxation's first steps, and DFT finished it. No distortion of lower symmetry was looked for, except any that an order of spins or orbitals brings, so the crystal may be unstable against one.", "The hull is built from a list of measured and predicted phases of these elements, in the same method. Most of those were relaxed by a learned potential and then loosely by DFT, which in a few left the potential's cell as it was.", "The states at the Fermi level are averaged over about 0.1 eV.", "A label such as Mg1 counts that element's sites, in the structure's order.", "The formation energy is relative to double hcp La, hcp Mg and α-Ga.", "Our list of phases has no other structure of this formula, so none was compared."], "structure": {"cell": {"a": 11.015, "b": 4.598, "c": 7.202, "beta": 101.61}, "sites": [["La", "4i", 0.3822, 0, 0.6261], ["Mg", "2a", 0, 0, 0], ["Mg", "4i", 0.3109, 0, 0.1215], ["Ga", "4i", 0.0993, 0, 0.6767]], "relaxed_in": "r²SCAN", "before_relaxation": {"source": "a calculated one from the Alexandria database", "space_group": "C2/m", "cell": {"a": 11.052, "b": 4.624, "c": 7.18, "beta": 101.79}, "sites": [["La", "4i", 0.3809, 0, 0.629], ["Mg", "2a", 0, 0, 0], ["Mg", "4i", 0.3108, 0, 0.1243], ["Ga", "4i", 0.0961, 0, 0.6703]]}}, "values": {"formation_energy_eV_per_atom": -0.39, "energy_above_hull_meV_per_atom": 83, "cohesive_energy_eV_per_atom": 3.06, "band_gap_eV": 0.0, "states_at_fermi_level_per_eV_per_atom": 0.54, "unenhanced_sommerfeld_coefficient_mJ_per_K2_per_mol_of_atoms": 1.28, "density_g_per_cm3": 4.56, "volume_Å3_per_atom": 25.52, "magnetic_order": "none", "dimensions_of_bonding": 3, "is_polar": false, "nearest_neighbours_Å": {"Mg–Ga": 2.76, "La–Ga": 3.2}, "neighbours": {"La": "5 Ga (2 at 3.20, 1 at 3.21 and 2 at 3.28 Å), 3 La (1 at 3.45 and 2 at 3.87 Å) and 7 Mg at 3.50 to 3.83 Å", "Mg1": "2 Ga at 2.76 Å (180° apart), 6 Mg (4 at 3.34 and 2 at 3.36 Å) and 4 La at 3.58 Å", "Mg2": "2 Ga at 2.79 Å, 5 Mg (2 at 3.03, 2 at 3.34 and 1 at 3.36 Å) and 5 La at 3.50 to 3.83 Å [1 more Ga at 3.56 Å]", "Ga": "3 Mg (1 at 2.76 and 2 at 2.79 Å), 1 Ga at 3.00 Å and 5 La (2 at 3.20, 1 at 3.21 and 2 at 3.28 Å)"}, "lowest_mixture_of_other_formulas": [{"formula": "LaMgGa", "space_group": "P-62m", "share_of_atoms": 0.756, "formation_energy_eV_per_atom": -0.548, "structure_is_from": "the Materials Project"}, {"formula": "La2Mg17", "space_group": "P6_3/mmc", "share_of_atoms": 0.16, "formation_energy_eV_per_atom": -0.093, "structure_is_from": "the Materials Project"}, {"formula": "LaMg2Ga2", "space_group": "I4/mmm", "share_of_atoms": 0.084, "formation_energy_eV_per_atom": -0.523, "structure_is_from": "OQMD"}], "energy_above_that_mixture_meV_per_atom": 83}, "notes_on_the_results": {"notes": ["No lower state came from starting with parallel or opposed spins."]}, "run_times": {"relaxation_and_ground_state": ["The learned potential PET-MAD, first guess at the structure, which DFT may not use (7 atoms): 11 s on 4 vCPUs (AMD EPYC).", "r²SCAN single point, 8 runs (7 atoms): from 7 s (192 k-points, light settings) to 25 s (192 k-points, spin-polarised, light settings) on 4 vCPUs (AMD EPYC), summing to 2.0 min.", "r²SCAN single point, 5 runs: from 10 s (7 atoms, 576 k-points) to 19 s (14 atoms, 120 k-points, spin-polarised, light settings) on 16 vCPUs (AMD EPYC), summing to 68 s.", "r²SCAN relaxation (7 atoms, 240 k-points, 7 steps): 14 s on 16 vCPUs (AMD EPYC).", "r²SCAN single point with band energies (7 atoms, 288 k-points, bands at 353 k-points): 13 s on 16 vCPUs (AMD EPYC).", "Together these used 34 vCPU-minutes."]}}